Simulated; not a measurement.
{"formula": "ZrWFe4", "space_group": "F-43m", "property": "optical response and colour of a metal", "method": {"name": "r²SCAN", "program": "dft", "known_error": "In our tests on 21 metals, its reflectance near 633 nm missed the measured one by 4 percentage points in the median, but by 19 to 28 in copper, TiN and AuAl₂, and in an earlier test by 38 in VN."}, "notes": ["The spectrum is that of independent particles, without local fields or spin–orbit coupling. The free electrons' damping isn't calculated, but taken as 0.1 eV. The transitions between bands are smeared by 0.1 eV, and their lifetimes, which would smooth peaks and dips, are left out.", "A reflectance is a flat surface's at normal incidence, and the colour is that of its mirror reflection in daylight. They and ε are means over polarisations. The film is free-standing and has that mean ε, and the sunlight is AM1.5G. The sphere is far smaller than the wavelength, and a value for a range is a mean over photon energy.", "These are the figures of the magnetic order that is given, and can change much with that order. The plasma energy and colour can be far off if the moments are false.", "The lowest plasmon is taken as the first energy at which ε₁ rises through zero with an ε₂ under 2, or under 5 if that zero is sharp. The strongest peak of energy loss can lie far higher. Over 8 eV ε₁ often grazes zero, so the plasmon can be many eV wide, and another zero could have counted. Its energy hasn't been tested against measurement.", "The remaining notes are on the crystal's structure and ground state.", "r²SCAN puts the magnetic metals Cr, Fe and Co too low in energy beside many of their compounds, so one that has been made can seem unstable, most of all where that element is among its competing phases.", "r²SCAN can give a metal moments that are too large, or that the real one lacks, and can choose the wrong order."], "values": {"unscreened_plasma_energy_of_free_electrons_eV": 3.55, "lowest_plasmon_eV": 19.86, "interband_onset_eV": null, "reflectance_percent": {"450 nm": 59, "550 nm": 60, "633 nm": 60, "650 nm": 61}, "permittivity_at_633_nm": {"ε1": 0.68, "ε2": 31}, "interband_ε2": {"0.5 eV": 32, "0.75 eV": 59, "1 eV": 56, "1.25 eV": 38, "1.5 eV": 32, "2 eV": 30, "3 eV": 17, "5 eV": 9.9}, "colour_CIELAB": {"L*": 82, "a*": -1, "b*": 1, "C*": 2}, "sunlight_absorbed_by_an_opaque_piece_percent": 39, "daylight_through_a_10_nm_film_percent": 15, "absorption_of_a_small_sphere_in_water_um2_per_um3": {"400 to 700 nm": 11, "700 to 1350 nm": 3.7}, "mean_interband_ε2_from_800_to_2500_nm": 45}, "structure": {"cell": {"a": 6.929}, "sites": [["Zr", "4a", 0, 0, 0], ["W", "4c", 0.25, 0.25, 0.25], ["Fe", "16e", 0.6243, 0.6243, 0.6243]], "relaxed_in": "r²SCAN", "starting_structure": "a calculated one from the Alexandria database"}, "ground_state": {"method": "r²SCAN", "program": "dft", "energy_above_hull_meV_per_atom": 159, "magnetic_order": "ferromagnetic"}, "notes_on_the_results": {"notes": ["The mean ε₁ first rises through zero at 0.49 eV, but with an ε₂ of 42 that is too damped to count as a plasmon. The lowest zero that is sharp, or has little loss, is the plasmon at 19.86 eV.", "Up to 8 eV, the mean ε₂ of the transitions between bands has a local peak of 56 at 0.8 eV. It is already over 1 at 0.3 eV, the lowest energy that is looked at, so no onset is given. A clear window, in which it stays under 1 just above the plasmon, is looked for only where the plasmon lies under 5 eV.", "The absorption of a small sphere of it in water has no strong, clear peak between 0.5 and 5 eV, but rises to 54 μm² per μm³ by 5 eV. The sphere's plasmon needs ε₁ near −3.5 and a small ε₂."]}, "run_times": {"this_property": ["r²SCAN single point with independent-particle optics (6 atoms, 1,024 k-points, 108 bands, k·p interpolation between the k-points, spin-polarised): 84 s on 4 vCPUs (Intel Xeon)."]}}